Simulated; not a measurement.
{"formula": "Sr2Mg2Bi3", "space_group": "C2/m", "property": "refractive index and optical absorption", "method": {"name": "r²SCAN with spin–orbit coupling, by independent particles, with the shift that would give HSE06's gap without the coupling, and without excitons, local fields or phonons", "program": "dft"}, "notes": ["Optical spectrum by independent particles, in the DFT code with r²SCAN and spin–orbit coupling, on the structure that r²SCAN+rVV10 relaxed, without excitons, local fields or phonons. Each transition is smeared by 0.1 eV, which limits how well an onset is placed.", "The remaining notes are on the crystal's structure and ground state.", "The ground state's two gaps alone don't show whether spin–orbit coupling has inverted the bands.", "Without spin–orbit coupling, the gap in r²SCAN+rVV10 of a compound of Pb, Bi or Po can be far wider than the real one, as it is in PbTe and Bi₂Te₃.", "With spin–orbit coupling a gap in r²SCAN+rVV10 is usually too narrow, unless the bands are inverted, so it needn't be nearer the real one than the gap without."], "caution": "Some of these results are doubtful; see the notes after them.", "values": {"refractive_index_at_589_nm": null, "onset_of_direct_absorption_at_1_per_μm_eV": null}, "structure": {"cell": {"a": 17.632, "b": 4.819, "c": 13.304, "beta": 125.75}, "sites": [["Sr", "4i", 0.1046, 0, 0.4544], ["Sr", "4i", 0.2348, 0, 0.8332], ["Mg", "4i", 0.0854, 0, 0.1576], ["Mg", "4i", 0.4587, 0, 0.1839], ["Bi", "4i", 0.1217, 0, 0.9691], ["Bi", "4i", 0.3408, 0, 0.6847], ["Bi", "4i", 0.4122, 0, 0.3682]], "relaxed_in": "r²SCAN+rVV10", "starting_structure": "a calculated one from the Alexandria database"}, "ground_state": {"method": "r²SCAN+rVV10", "program": "dft", "energy_above_hull_meV_per_atom": 14, "magnetic_order": "none"}, "notes_on_the_results": {"notes": ["Since the unshifted direct gap with the coupling is so narrow, none of the figures in these notes is given as a value.", "Every transition is moved up by 0.13 eV, which without the coupling would make the least direct gap 0.56 eV, as in HSE06. The coupling narrows r²SCAN's least direct gap by 0.35 eV, to 0.08 eV, which the shift makes 0.21 eV. It narrows r²SCAN's band gap by 0.27 eV, and the same change turns the 0.47 eV in HSE06 into 0.21 eV.", "Averaged over polarisations, absorption reaches 1 per μm (10⁴ cm⁻¹) at 0.33 eV, which is 0.13 eV above the band gap of 0.21 eV, and 10 per μm at 1.10 eV. At 589 nm (2.10 eV) it is 18 per μm.", "Some polarisation reaches 1 per μm at 0.29 eV, and at 0.39 eV all of them do, a spread of 0.10 eV. The first polarisation lies along b and the last at 22° from a, 90° apart.", "Up to 7 eV, the mean ε₂, smoothed by 0.1 eV, has peaks of 6.9 at 1.2 eV and 15 at 3.3 eV.", "With the ions held, the mean permittivity is 15.40 in the static limit, for a long-wave index of 3.92 and a birefringence of 0.719. At 589 nm the mean refractive index is 3.76 (3.58 nearly perpendicular to the ab plane, 3.62 along b and 4.06 at 7° from a), with a birefringence of 0.474. That photon's energy lies above the direct gap, so the index there is the real part of a complex one, and can change fast with the wavelength. The mean index rises by 0.1994 from 656 to 486 nm, for an Abbe number of 13.9, which doesn't count, since the crystal absorbs at or near those wavelengths.", "Sunlight (AM1.5G) offers 69.0 mA/cm² above the band gap of 0.21 eV, of which a film 500 nm thick on a mirror, with no reflection at its front, absorbs 67.6. With only the radiative loss of a perfect absorber with that gap, the film's efficiency would be 1.6%.", "Without the coupling, by the same functional and shift, absorption would reach 1 per μm at 0.81 eV, which is 0.34 eV above its band gap of 0.47 eV; the spread between polarisations would be 0.35 eV; at 589 nm the absorption would be 14 per μm and the index 3.82; the film's efficiency would be 11.0%.", "The shift exceeds the unshifted direct gap with the coupling, so the strength of the absorption near the edge is uncertain. With the coupling the unshifted direct gap is under 0.15 eV. In this sum one k-point at so narrow a gap stands for its whole cell of the mesh, or is missed, so the absorption near the edge and the permittivity can be out several times over."], "on_the_method": {"known_error": "Our tests don't cover a spectrum that fails its checks."}}, "run_times": {"this_property": ["r²SCAN single point (14 atoms, 24 k-points): 10 s on 4 vCPUs (AMD EPYC).", "r²SCAN single point (14 atoms, 108 k-points): 11 s on 16 vCPUs (AMD EPYC).", "r²SCAN single point with band energies, 4 runs (14 atoms, 81 k-points): from 8 s (bands at 22 k-points) to 24 s (bands at 91 k-points) on 16 vCPUs (AMD EPYC), summing to 52 s.", "HSE06 single point with band energies (14 atoms, 36 k-points, bands at 6 k-points): 24 s on 32 vCPUs (AMD EPYC).", "r²SCAN+SOC single point with band energies (14 atoms, 36 k-points, with a search for the band edges over many further k-points): 32 s on 16 vCPUs (AMD EPYC).", "r²SCAN+SOC ground state and band symmetries (14 atoms, 6×6×6 k-mesh): 3.4 min on 16 vCPUs (AMD EPYC).", "r²SCAN+SOC single point with independent-particle optics (14 atoms, 81 k-points, 648-point k-mesh for the optics, 370 bands): 13 min on 16 vCPUs (AMD EPYC).", "r²SCAN single point with independent-particle optics (14 atoms, 81 k-points, 648-point k-mesh for the optics, 185 bands): 66 s on 16 vCPUs (AMD EPYC).", "r²SCAN single point with independent-particle optics (14 atoms, 81 k-points, 185 bands, k·p interpolation between the k-points): 2.5 min on 4 vCPUs (AMD EPYC).", "Together these used 5.4 vCPU-hours."]}}